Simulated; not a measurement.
{"title": "H(g) + SiH₃* → SiH₂* + H₂(g), at a surface Si atom on otherwise H-covered 4H-SiC(0001)", "sort": "abstraction by a radical", "process": "epitaxy on 4H-SiC from the vapour, or its doping, pretreatment or contamination", "equation": "H(g) + SiH₃* → SiH₂* + H₂(g)", "surface": "H-covered 4H-SiC(0001): the face that ends in Si. Each dangling bond bears H, except at the reacting site. The site is two neighbouring top atoms (Si and Si), of which the first bears SiH₃ and the second H. The step takes place at the first of those two atoms. In the equation, * marks a group on the surface.", "molecules": ["atomic hydrogen"], "series": [{"series": "abstraction by a radical, as the reaction changes (crystal: 4H-SiC; face: (0001); cover of the other sites: H; other atom's group: H; at a surface Si atom)", "what_changes": "the reaction", "here": "H(g) + SiH₃* → SiH₂* + H₂(g)"}, {"series": "abstraction by a radical, as the face changes (reaction: H(g) + SiH₃* → SiH₂* + H₂(g); crystal: 4H-SiC; cover of the other sites: H; other atom's group: H)", "what_changes": "the face", "here": "(0001), at a surface Si atom"}], "method": {"slab": "The slab has 8 atomic layers, and was built at the bulk's r²SCAN+rVV10 lattice constants. Its lowest two layers are held, as is the underside's ending of H. The top's reconstruction and cover were chosen, and weren't tested against others. For this record DFT relaxed all but the 36 held atoms of the slab's 123 (Si₄₉C₄₈H₂₆), in a periodic cell of 10.65 by 10.65 Å at 120° (0.98 nm²) that is 30 Å high.", "dft": "Plane-wave PAW DFT in our DFT code, with a cutoff of 510 eV (around which the plane waves fade out), a 2×2 mesh of k-points shifted from Γ by 0.5 and 0.5 of a step, Gaussian smearing of 0.02 eV and a dipole correction. Each gas is one molecule in a box, at the same cutoff. Structures were converged on r²SCAN+rVV10's own forces, to 0.03 eV/Å unless a doubt says otherwise, by our optimiser, in which a learned potential only chooses the next point. Each energy is then a single point with a search for lower electronic states, magnetic ones included. The values in HSE06-D3(BJ), rev-vdW-DF2, RPBE and ωB97M-V are such single points on r²SCAN+rVV10's structures, and not those methods' own minima or saddles. RPBE has no dispersion term, so can put a state that dispersion binds, as it does a large adsorbed molecule, far too high.", "search": "Paths were searched with the potential PET-MAD (PET-MAD-S 1.6, learned from r²SCAN without spin), with D3(BJ) added. From 3 choices of reacting atoms it relaxed 298 poses with the bonds half made, tried to climb from 16 of them to saddles, and drove the bonds from 30 other starts, and found 3 paths, repeats included. 2 of the lowest paths were then tried in DFT. The record gives one that runs downhill from the gas if there is one, and otherwise the lowest, preferring those without side reactions. A lower path, or another reaction altogether, may exist. Any barrier between the gas and the path's start wasn't searched for in DFT.", "clusters": "A value “on a cluster” is the slab's in ωB97M-V, plus the named method's less ωB97M-V's on H7Si2, which is cut from each structure around the reacting atoms, with H on its 3 cut bonds. A gas is its own cluster. Those runs are our DFT code's, all-electron and scalar-relativistic, with the functionals in x2c-TZVPPall with added diffuse functions, and with no counterpoise correction. CCSD(T) is on restricted Hartree–Fock orbitals, with a frozen core and frozen natural orbitals, in x2c-TZVPPall, and MP2 adds the step to x2c-QZVPPall with diffuse functions, without extrapolating. Whatever the cluster leaves out, such as most of a molecule's binding by dispersion, stays the hybrid's. As a test of the cut, the change from r²SCAN+rVV10 to ωB97M-V in the reaction energy differs by 0.01 eV between cluster and slab, or 1% of that value.", "zero_point_terms": "They are harmonic, from the vibrations of 6 atoms at and around the reacting bonds, with all the others held. Each is for r²SCAN+rVV10's own states, and needn't suit a method whose value is between others.", "warnings": "The optimiser's points go through the program's interface for dynamics, which can warn of a trajectory's energy whenever the search jumps to an unrelated structure. A real change of electronic state at a given structure shows against its single point, and is then listed as a doubt."}, "known_errors": ["This sort of step missed our check against measurements. Against 3 measured activation energies for an H atom to take hydrogen from silicon or diamond, with zero-point terms added and the lowest of our mechanisms for each, r²SCAN+rVV10 was off by 0.15 eV on average (131% of their mean size), and too low in each. Most of that error is diamond's, as silicon has almost no barrier.", "In 94 random steps of this kind, a second search with two to four times the tries found a path more than 0.1 eV lower, or one with no barrier, in 6, where barriers averaged 1.0 eV. Six slower ones hadn't ended, and neither search can find a mechanism that wasn't among its routes.", "On our structures, mostly of non-metals, VASP's single points repeated 133 of r²SCAN+rVV10's barriers to 0.008 eV on average (1% of their mean size), and 159 reaction energies to 0.012 eV (1%). A finer k-mesh moved such values by under 0.01 eV on average (under 1%), and by 0.17 eV at most.", "Energies are electronic ones, extrapolated to no smearing, with no zero-point, thermal or entropy terms and no spin–orbit coupling. They hold for this slab and coverage, and the slab's size wasn't varied for this case."], "reacting_bonds": {"site_and_mechanism": "the radical bonds to the H atom", "bonds_to_form": ["H124–H121"], "bonds_to_break": ["Si120–H121"]}, "outcome": "No barrier was found along this path. DFT followed it downhill to the reacted state. It starts 0.00 eV below the reactants apart, with the gas's nearest atom 5.4 Å from one of the surface's. That took a rough scan of the bonds' lengths out of a shallow minimum, which rose by no more than 0.01 eV. The path's largest rise is from the path's end to the products apart.", "values": [{"quantity": "barrier from the path's start to its end", "definition": "No saddle was found, in r²SCAN+rVV10. The other methods didn't test that.", "eV": {"r²SCAN+rVV10": 0.0}}, {"quantity": "largest rise", "definition": "Each method's own largest rise from one state to a later one, between the reactants and the products, among the states that it calculated. In r²SCAN+rVV10 it's from the path's end to the products apart.", "eV": {"r²SCAN+rVV10": 0.03, "CCSD(T) on a cluster": null, "HSE06-D3(BJ)": 0.06, "rev-vdW-DF2": 0.05, "RPBE": 0.0, "ωB97M-V": 0.05}, "agreement": "The slab's 4 methods with dispersion span 0.03 eV.", "zero_point_term_to_add_eV": {"r²SCAN+rVV10": -0.05}}, {"quantity": "adsorption energy", "definition": "The energy of the path's start less that of the reactants apart. It's negative where the gas binds, before it reacts. Only places near the reacting sites were searched.", "eV": {"r²SCAN+rVV10": 0.0, "CCSD(T) on a cluster": -0.01, "HSE06-D3(BJ)": -0.01, "rev-vdW-DF2": 0.0, "RPBE": 0.0, "ωB97M-V": -0.01}, "agreement": "The slab's 4 methods with dispersion span 0.01 eV.", "zero_point_term_to_add_eV": {"r²SCAN+rVV10": 0.0}}, {"quantity": "reaction energy", "definition": "The energy of the products apart less that of the reactants apart. It's negative where the step releases energy. The surface after was relaxed from this path's end, and may not be in its lowest form.", "eV": {"r²SCAN+rVV10": -0.92, "CCSD(T) on a cluster": -0.8, "HSE06-D3(BJ)": -0.82, "rev-vdW-DF2": -0.99, "RPBE": -0.96, "ωB97M-V": -0.74}, "agreement": "The slab's 4 methods with dispersion agree on the sign, and span 0.25 eV, or 27% of r²SCAN+rVV10's value. RPBE, without dispersion, has the same sign as r²SCAN+rVV10.", "zero_point_term_to_add_eV": {"r²SCAN+rVV10": 0.01}}, {"quantity": "reaction energy before anything leaves", "definition": "The energy of the path's end less that of the reactants apart.", "eV": {"r²SCAN+rVV10": -0.95, "CCSD(T) on a cluster": null, "HSE06-D3(BJ)": -0.88, "rev-vdW-DF2": -1.04, "RPBE": -0.95, "ωB97M-V": -0.79}, "agreement": "The slab's 4 methods with dispersion agree on the sign, and span 0.25 eV, or 26% of r²SCAN+rVV10's value. RPBE, without dispersion, has the same sign as r²SCAN+rVV10.", "zero_point_term_to_add_eV": {"r²SCAN+rVV10": 0.06}}, {"quantity": "desorption energy of what leaves", "definition": "The energy of the products apart less that of the path's end. It includes the surface's relaxation afterwards, and no barrier to it was searched for.", "eV": {"r²SCAN+rVV10": 0.03, "CCSD(T) on a cluster": null, "HSE06-D3(BJ)": 0.06, "rev-vdW-DF2": 0.05, "RPBE": -0.01, "ωB97M-V": 0.05}, "agreement": "The slab's 4 methods with dispersion agree on the sign, and span 0.03 eV.", "zero_point_term_to_add_eV": {"r²SCAN+rVV10": -0.05}}], "notes": ["CCSD(T) on a cluster gave no energy for the path's end. Its cluster would reach round the periodic cell."], "states": {"about": "All of these are r²SCAN+rVV10's, unless a key names another method. An atom's number is its place in the cell, and a bonded neighbour is any atom within about 1.3 times the sum of the covalent radii, which at a saddle can be a mere contact. Energies count from the surface before the step, with any arriving gas far away. Stiff vibrations are the harmonic ones above 1300 cm⁻¹, of the atoms around the reacting bonds alone. Atoms' moments are Hirshfeld's. A slab's gap and edges are those of the whole thin slab at its k-points, surface states and underside included, so they aren't the material's own. Those points omit Γ, so they can overstate even the slab's gap, and serve only to compare states. Where a molecule has no bound empty level, its LUMO is a state of its box. The dipole is the whole cell's, and is positive where its positive end is on top.", "in_order": [{"state": "the surface before the step", "is": "a minimum", "lengths_Å": {"Si120–H121": 1.48}, "stiff_vibrations_per_cm": [2227, 2235, 2235], "bonded_neighbours_Å": {"Si120": "H121 1.48, H123 1.48, H122 1.48, Si5 2.39", "H121": "Si120 1.48"}, "bader_charges_e": {"Si120": 2.06, "H121": -0.68}, "gap_eV": {"r²SCAN+rVV10": 3.13, "HSE06-D3(BJ)": 3.74}, "band_edges_from_the_vacuum_eV": {"r²SCAN+rVV10": {"highest_filled": -6.16, "lowest_empty": -3.03}, "HSE06-D3(BJ)": {"highest_filled": -6.54, "lowest_empty": -2.81}}, "dipole_e_Å": -0.98}, {"state": "the arriving gas", "is": "an atom of H", "bonded_neighbours_Å": {"H124": "none"}, "bader_charges_e": {"H124": 0.0}, "moments_muB": {"molecule": 1.0, "H124": 1.0}}, {"state": "the path's start", "is": "a minimum", "energy_eV": 0.0, "lengths_Å": {"H124–H121": 6.06, "Si120–H121": 1.48}, "stiff_vibrations_per_cm": [2227, 2235, 2237], "bonded_neighbours_Å": {"Si120": "H123 1.48, H122 1.48, H121 1.48, Si5 2.39", "H121": "Si120 1.48", "H124": "none"}, "bader_charges_e": {"Si120": 2.06, "H121": -0.68, "H124": 0.0}, "moments_muB": {"cell": 1.0, "H124": 1.0}, "gap_eV": {"r²SCAN+rVV10": 3.13, "HSE06-D3(BJ)": 3.74}, "dipole_e_Å": -0.98}, {"state": "the path's end", "is": "a minimum", "energy_eV": -0.95, "lengths_Å": {"H124–H121": 0.74, "Si120–H121": 3.35}, "stiff_vibrations_per_cm": [2211, 2233, 4385], "bonded_neighbours_Å": {"Si120": "H122 1.48, H123 1.48, Si5 2.35", "H121": "H124 0.74", "H124": "H121 0.74"}, "bader_charges_e": {"Si120": 1.28, "H121": -0.01, "H124": 0.0}, "moments_muB": {"cell": 1.0, "Si120": 0.69}, "gap_eV": {"r²SCAN+rVV10": 1.96, "HSE06-D3(BJ)": 2.37}, "dipole_e_Å": -0.97}, {"state": "the surface after the step", "is": "a minimum", "stiff_vibrations_per_cm": [2212, 2234], "bonded_neighbours_Å": {"Si120": "H122 1.48, H123 1.48, Si5 2.35"}, "bader_charges_e": {"Si120": 1.28}, "moments_muB": {"cell": 1.0, "Si120": 0.71}, "gap_eV": {"r²SCAN+rVV10": 1.97, "HSE06-D3(BJ)": 2.37}, "band_edges_from_the_vacuum_eV": {"r²SCAN+rVV10": {"highest_filled": -5.43, "lowest_empty": -3.47}, "HSE06-D3(BJ)": {"highest_filled": -5.67, "lowest_empty": -3.3}}, "dipole_e_Å": -0.97}, {"state": "the leaving gas", "is": "a molecule of H₂", "lengths_Å": {"H124–H121": 0.74}, "stiff_vibrations_per_cm": [4428], "bonded_neighbours_Å": {"H121": "H124 0.74", "H124": "H121 0.74"}, "bader_charges_e": {"H121": 0.0, "H124": 0.0}, "homo_lumo_gap_eV": {"r²SCAN+rVV10": 10.91, "HSE06-D3(BJ)": 11.49}}]}, "structures": {"about": "Positions in Å of the reacting groups and the atoms that hold them, with the vacuum along +z. The slab is periodic in its plane, so two bonded atoms may be printed a cell apart. The minima and saddles are r²SCAN+rVV10's.", "the path's start": "Si5 1.78 3.07 15.30; Si120 1.77 3.07 17.69; H121 2.56 4.22 18.22; H122 0.39 3.18 18.21; H123 2.37 1.82 18.21; H124 4.46 8.49 22.08", "the path's end": "Si5 1.78 3.08 15.28; Si120 1.85 3.20 17.63; H121 3.37 5.84 19.00; H122 0.57 3.48 18.33; H123 2.59 2.12 18.34; H124 3.64 6.32 19.51"}, "run_times": ["relaxations with the learned potential PET-MAD and D3(BJ) (123 atoms): 23 s on 8 vCPUs (Intel Xeon).", "search for the step's paths with the learned potential PET-MAD and D3(BJ), 2 runs (124 atoms): 4,488 to 4,871 s each on 16 vCPUs (AMD EPYC).", "r²SCAN+rVV10 relaxation in our DFT code, with the learned potential PET-MAD choosing the steps, 6 runs (122 to 124 atoms): 81 to 597 s each on 16 vCPUs (AMD EPYC, AMD EPYC 9755, Intel Xeon).", "r²SCAN+rVV10 single point in our DFT code, with a search for lower electronic states, 8 runs (122 to 124 atoms): 92 to 387 s each on 16 vCPUs (AMD EPYC, Intel Xeon).", "r²SCAN+rVV10 relaxation of a molecule in our DFT code, with the learned potential PET-MAD choosing the steps, 3 runs (1 to 2 atoms): 35 to 46 s each on 8 vCPUs (AMD EPYC, Intel Xeon).", "r²SCAN+rVV10 single point of a molecule in our DFT code, with a search for lower electronic states, 3 runs (1 to 2 atoms): 14 to 41 s each on 8 vCPUs (AMD EPYC, Intel Xeon).", "r²SCAN+rVV10 search for saddles and their ends in our DFT code, with the learned potential PET-MAD choosing the steps, 2 runs (124 atoms): 5,865 to 20,008 s each on 16 vCPUs (AMD EPYC, Intel Xeon).", "search for the lowest product with the learned potential PET-MAD and D3(BJ) (124 atoms): 165 s on 16 vCPUs (AMD EPYC).", "rev-vdW-DF2 single point of a molecule in our DFT code, with a search for lower electronic states, 3 runs (1 to 2 atoms): 10 to 35 s each on 8 vCPUs (AMD EPYC, Intel Xeon).", "RPBE single point of a molecule in our DFT code, with a search for lower electronic states, 3 runs (1 to 2 atoms): 7 to 17 s each on 8 vCPUs (AMD EPYC, Intel Xeon).", "HSE06-D3(BJ) single point of a molecule in our DFT code, with a search for lower electronic states, 3 runs (1 to 2 atoms): 8 to 33 s each on 8 vCPUs (AMD EPYC, Intel Xeon).", "ωB97M-V single point of a molecule in our DFT code, with a search for lower electronic states, 3 runs (1 to 2 atoms): 18 to 106 s each on 8 vCPUs (AMD EPYC, Intel Xeon).", "rev-vdW-DF2 single point in our DFT code, with a search for lower electronic states, 3 runs (122 to 123 atoms): 60 to 109 s each on 16 vCPUs (AMD EPYC, Intel Xeon).", "RPBE single point in our DFT code, with a search for lower electronic states, 3 runs (122 to 123 atoms): 61 to 141 s each on 16 vCPUs (Intel Xeon).", "HSE06-D3(BJ) single point in our DFT code, with a search for lower electronic states, 2 runs (122 to 123 atoms): 473 to 1,046 s each on 16 vCPUs (Intel Xeon).", "ωB97M-V single point in our DFT code, with a search for lower electronic states, 2 runs (122 to 123 atoms): 1,390 to 3,042 s each on 16 vCPUs (AMD EPYC, Intel Xeon).", "r²SCAN+rVV10 force constants by finite differences in our DFT code, 6 runs (122 to 124 atoms): 219 to 996 s each on 16 vCPUs (AMD EPYC, Intel Xeon).", "r²SCAN+rVV10 force constants by finite differences in our DFT code, 3 runs (1 to 2 atoms): 24 to 68 s each on 8 vCPUs (AMD EPYC, Intel Xeon).", "HSE06-D3(BJ) single point in our DFT code, with a search for lower electronic states (123 atoms): 21 s on one H100.", "ωB97M-V single point in our DFT code, with a search for lower electronic states (123 atoms): 48 s on one H100.", "rev-vdW-DF2 single points on 3 structures in our DFT code, with a search for lower electronic states (124 atoms): 697 s on 16 vCPUs (Intel Xeon).", "RPBE single points on 3 structures in our DFT code, with a search for lower electronic states (124 atoms): 247 s on 16 vCPUs (AMD EPYC).", "HSE06-D3(BJ) single points on 3 structures in our DFT code, with a search for lower electronic states (124 atoms): 50 s on one H100.", "ωB97M-V single points on 3 structures in our DFT code, with a search for lower electronic states (124 atoms): 151 s on one H100.", "single points of a molecule or a capped cluster in HSE06-D3(BJ), ωB97M-V, r²SCAN+rVV10, in a triple-zeta basis, in our DFT code, 5 runs (1 to 9 atoms): 3 to 28 s each on 8 vCPUs (AMD EPYC, Intel Xeon).", "CCSD(T) of a molecule or a capped cluster in a triple-zeta basis, with MP2 in a quadruple-zeta one, in our DFT code, 5 runs (1 to 9 atoms): 2 to 46 s each on 8 vCPUs (AMD EPYC, Intel Xeon)."]}